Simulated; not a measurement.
{"formula": "Na2Sc(CO3)(PO4)", "space_group": "P2_1/m", "property": "band gap", "method": {"name": "HSE06, without phonons or spin–orbit coupling, but for the values that name the coupling", "program": "dft"}, "notes": ["HSE06's band edges were sought on its k-mesh, at points where the ground state's bands lie at or near their edges, and where its own levels pointed to a narrower gap. So a place that symmetry doesn't fix is usually taken from those bands, and is only rough.", "Coordinates of k are in the reciprocal axes of the conventional cell."], "structure": {"cell": {"a": 5.217, "b": 6.675, "c": 9.025, "beta": 90.19}, "sites": [["Na", "4f", 0.2407, 0.0033, 0.2798], ["Sc", "2e", 0.2108, 0.25, 0.8612], ["C", "2e", 0.2691, 0.25, 0.5795], ["P", "2e", 0.7095, 0.25, 0.0751], ["O", "2e", 0.0434, 0.25, 0.6402], ["O", "2e", 0.306, 0.25, 0.4432], ["O", "2e", 0.4123, 0.25, 0.0629], ["O", "2e", 0.4582, 0.25, 0.6762], ["O", "2e", 0.8207, 0.25, 0.916], ["O", "4f", 0.1998, 0.5617, 0.8435]], "relaxed_in": "r²SCAN", "starting_structure": "a calculated one from the Materials Project"}, "values": {"band_gap_eV": 6.55, "gap_type": "indirect, but nearly direct", "valence_top_at": "near k = (0.38, 0.02, 0.18)", "conduction_bottom_at": "near k = (0.5, 0.43, 0)", "least_direct_gap_eV": 6.58, "least_direct_gap_at": "near k = (0.5, 0.38, −0.17)", "band_gap_with_spin_orbit_eV": 6.55}, "ground_state": {"method": "r²SCAN", "program": "dft", "energy_above_hull_meV_per_atom": 20, "band_gap_eV": 5.03, "magnetic_order": "none"}, "notes_on_the_results": {"notes": ["Spin–orbit coupling doesn't change the gap in r²SCAN on this structure, and so is taken not to change HSE06's."], "on_the_method": {"known_error": "In our tests on 19 crystals other than halides to which it gave over 6 eV, HSE06 missed the measured gap, mostly an edge of absorption, by 0.65 eV on average, and was usually too narrow."}}, "run_times": {"this_property": ["HSE06 single point with band energies (24 atoms, 18 k-points, bands at 9 k-points): 30 s on 16 vCPUs (Intel Xeon).", "r²SCAN+SOC single point with band energies (24 atoms, 36 k-points, with a search for the band edges over many further k-points): 36 s on 16 vCPUs (Intel Xeon).", "Together these used 18 vCPU-minutes.", "Of these, the runs added for a study of the band edges with spin–orbit coupling (methods run: r²SCAN+SOC) used 9.6 vCPU-minutes.", "A calculation may also rest on runs that weren't added for it."]}}